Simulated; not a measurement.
{"formula": "CaMgSi2O6", "space_group": "C2/c", "property": "relaxed structure and ground state", "method": {"name": "HSEsol", "program": "dft", "in_general": "The crystal is relaxed with density functional theory in a plane-wave PAW code, using HSEsol, a hybrid of PBEsol with a quarter of exact exchange at short range, with spin. DFT starts from a learned potential's guess (PET-MAD or PET-OMat) where that lies near the starting structure, and from the starting structure too where the guess goes far. A few collinear magnetic orders are tried wherever a moment survives, and the relaxation keeps the starting symmetry unless such an order lowers it. All this is at 0 K, for perfectly ordered crystals, without zero-point energy, spin–orbit coupling, a Hubbard U or long-range dispersion forces. Here r²SCAN relaxes each crystal first and searches its magnetic orders. HSEsol then relaxes it again on a coarser k-mesh, and its energy is corrected to the usual mesh by the change that r²SCAN shows between the two. In HSE06, where we tested it, that leaves an error of about 2 meV per atom in an insulator, and up to 20 in a metal. Where both functionals give a crystal no moments and a gap of over 0.15 eV, and r²SCAN shows that the coarser mesh displaces its structure, that is corrected in the same way.", "caveats": ["HSEsol keeps HSE06's screening length, which HSE06's authors chose partly by its agreement with 13 solids' measured band gaps, and this crystal may have been among them."]}, "structure": {"cell": {"a": 9.704, "b": 8.847, "c": 5.227, "beta": 106}, "sites": [["Ca", "4e", 0, 0.1995, 0.25], ["Mg", "4e", 0, 0.5911, 0.25], ["Si", "8f", 0.2136, 0.0937, 0.7691], ["O", "8f", 0.1154, 0.4119, 0.1426], ["O", "8f", 0.1381, 0.251, 0.679], ["O", "8f", 0.1491, 0.0175, 0.0027]], "relaxed_in": "HSEsol", "starting_structure": "a measured one from the Crystallography Open Database", "before_relaxation": {"space_group": "C2/c", "cell": {"a": 9.74, "b": 8.917, "c": 5.25, "beta": 105.87}, "sites": [["Ca", "4e", 0, 0.1985, 0.25], ["Mg", "4e", 0, 0.5919, 0.25], ["Si", "8f", 0.2138, 0.0932, 0.7706], ["O", "8f", 0.1155, 0.4131, 0.1419], ["O", "8f", 0.1391, 0.2502, 0.6822], ["O", "8f", 0.1493, 0.0174, 0.0046]]}}, "values": {"volume_Å3_per_atom": 10.79, "density_g_per_cm3": 3.33, "formation_energy_eV_per_atom": -3.134, "band_gap_eV": 7.03, "least_direct_gap_eV": 7.03, "magnetic_order": "none"}, "measured": ["Measured at an unlisted temperature: a = 9.740 Å, b = 8.917 Å, c = 5.250 Å and β = 105.87° (Thompson and Downs, American Mineralogist, 2007; COD 1000007). The relaxed volume is 1.6% smaller. In the measured cell, the relaxed fractional coordinates put every atom within 0.02 Å of its measured place."], "notes_on_the_results": {"notes": ["Relaxed CaMgSi₂O₆: space group C2/c, 20 atoms in the primitive cell, 10.79 Å³ per atom, 3.33 g/cm³", "Neighbours: Ca has 8 O at 2.32 to 2.72 Å. Mg has 6 O (2 at 2.04, 2 at 2.05 and 2 at 2.10 Å) [MgO₆ octahedron, angles 82 to 94°]. Si has 4 O at 1.58 to 1.68 Å [SiO₄ tetrahedron, angles 103 to 118°]. O1 has 1 Si at 1.60 Å, 2 Mg at 2.05 and 2.10 Å and 1 Ca at 2.33 Å. O2 has 1 Si at 1.58 Å, 1 Mg at 2.04 Å and 1 Ca at 2.32 Å. O3 has 2 Si at 1.66 and 1.68 Å (136° apart) and 2 Ca at 2.54 and 2.72 Å. The shortest Mg–Mg distance is 3.07 Å, Ca–Si 3.07 Å, Si–Si 3.10 Å, Mg–Si 3.19 Å and Ca–Mg 3.20 Å.", "Formation energy: −3.134 eV per atom, from fcc Ca (space group Fm-3m), hcp Mg (space group P6_3/mmc), Si (space group Fd-3m) and O₂ molecules.", "Magnetism: no moments.", "r²SCAN had relaxed the crystal to 10.99 Å³ per atom.", "Band gap (HSEsol): 7.03 eV, direct, at Γ. On this structure r²SCAN's gap is 6.10 eV, and direct."]}, "run_times": {"this_calculation": ["r²SCAN single point, 2 runs (20 atoms): 3 s (12 k-points) and 43 s (45 k-points, spin-polarised) on 4 vCPUs.", "r²SCAN single point, 2 runs (20 atoms): 4 s (168 k-points) and 7 s (175 k-points) on 16 vCPUs (AMD EPYC).", "r²SCAN relaxation (20 atoms, 45 k-points, 7 steps): 24 s on 16 vCPUs (Intel Xeon).", "HSEsol relaxation (20 atoms, 12 k-points, 5 steps): 49 s on 16 vCPUs (AMD EPYC).", "r²SCAN single point with band energies (20 atoms, 45 k-points, bands at 105 k-points): 6 s on 16 vCPUs (AMD EPYC).", "r²SCAN single point with band energies (20 atoms, 45 k-points, bands at 6 k-points): 5 s on 4 vCPUs (AMD EPYC).", "HSEsol single point (20 atoms, 30 k-points): 22 s on 16 vCPUs (AMD EPYC).", "Together these used 33 vCPU-minutes."]}}